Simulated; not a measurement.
{"film": "amorphous In–Zn oxide (In:Zn = 1:2)", "defect": "an oxygen vacancy", "series": "Oxygen vacancies in amorphous In–Zn oxide (In:Zn = 1:2), from site to site", "method": "Plane-wave PAW DFT in our DFT code, at the one k-point (¼, ¼, ¼) and at the film's own fixed lattice. r²SCAN found the structures, with the middle of a smooth cutoff at 330 eV in the searches and then at 540 eV. HSE06, DD-PBE0 and HISS are single points at those structures, at 510 eV. DD-PBE0 has 1/ε∞ = 0.249 of exact exchange, by the film's calculated ε∞, and HISS is a double range-separated hybrid. An even number of electrons was relaxed without spin, and then tested for a lower magnetic state in r²SCAN, but in the hybrids only at saddles with a narrow gap. \"HSE06, relaxed\" is no single point, but has each structure converged again in HSE06. At each charge DFT relaxed starting structures about the site, and for a full shell that stayed there a learned potential proposed more. The lowest form at the site was taken, which needn't be the lowest in the cell. Where hops were searched, it then settled, step by step, into any lower minimum that it reaches with its electrons kept, either over less than 0.2 eV or, if that minimum is no hop away, by a way no higher than its lowest hop. Values are for the settled form unless they say otherwise. A vacancy lies at that O site of the perfect film which is left over when all O are matched to those by the least movement, so it can move while trapped electrons stay on some of the same metals. An ionised one often settles at another site, and its main level then includes that move. Annealing, which wasn't done, would let an ionised one find lower sites and the glass close up further about it, and so raise its levels. A formation energy has the Fermi level at the conduction edge, counts O from ½O₂ and H from ½H₂ at rest, and has Kumagai and Oba's correction for a charge's images. A level (q/q′) is the Fermi level at which those charges tie. Levels are counted from the same method's conduction edge in the perfect cell, with its atoms at rest, so a negative one is in the gap and a positive one in the band. That edge is at Γ, from a 2×2×2 mesh. Electrons that spread over more than a quarter of the atoms are the band's, and give no value. Atoms' shares and charges, lengths and harmonic wavenumbers are r²SCAN's. A free energy adds the ideal gas and three modes for each atom that comes or goes, and no other change in the film's vibrations or edges. To see whether the glass itself had relaxed, each full shell's form was undone, with any missing O put back in the best of up to 25 holes. A form one hop away wasn't, and may include such a gain. It's the end of one of the lowest few hops, and others may end lower. In, Ga and Zn count as bonded to O within 2.65, 2.35 and 2.5 Å, and to H within 2.45, 2.2 and 2.25. A bond to O is broken or made if it passes that by 0.15 Å on both sides. Coordinates are in Å from the O, the vacant site, the H or the middle of two H.", "film's_making": "The film is modelled by 7 cubic, periodic and stoichiometric cells of 156 atoms, with no surface and no hydrogen of their own. A learned potential cooled each from a melt, at 10 K/ps from 1,900 to 700 K, at no pressure. 1 more of this film's cells was dropped for beginning to crystallise. r²SCAN relaxed the cells to zero pressure, though a cube keeps a shear stress of about 1 GPa, and aged them: it put a vacancy (neutral, and +2) or a proton at each O, or a hydride beside each metal atom, relaxed, undid that and relaxed again, and kept any form that was over 0.04 eV lower with no O–O or metal–metal bond. A wider search can still find lower ones. A sputtered or ALD film isn't made so, and its structure may differ.", "known_errors": "At 34 sites r²SCAN's search was repeated with twice the effort and another seed. Of their 60 forms, 49 kept their energy within 0.05 eV. Seven came out lower, by up to 0.4 eV (about 30% of r²SCAN's gap), and four higher, by up to 0.75. Forms in five compositions were relaxed again in cells eight times as large, in r²SCAN at the lower cutoff and with no new search. Some bare vacancies then gave their electrons to the band, and fell by 0.4 to 1.5 eV (30% of r²SCAN's gap or more), so the small cell can hold forms that a film wouldn't. They were all three neutral ones whose filled level lay within 0.3 eV of the conduction edge, three of 13 from there to 0.7, and seven of nine at +1 within 0.6, but none of 13 deeper forms. With electrons kept at the defect, 39 levels moved by 0.05 eV (root mean square; 4% of that gap), and 81 formation energies by 0.06, but 20 others, in which more than five atoms move over 0.5 Å, by 0.18 (15%). At the same structures, 16 r²SCAN levels differed in VASP by 0.04 eV, and 40 formation energies by 0.07 (root mean squares; 3 and 5% of the gap). From each method's conduction edge, 29 levels lay on average 0.57 eV higher in r²SCAN than in the RPA with G₀W₀'s edge, and 0.40 higher in HSE06 (19 and 14% of G₀W₀'s gap). DD-PBE0's and HISS's differed from the RPA's by 2 and 5% of it (root mean squares), though their gaps are 17% wider. Where the ionised vacancy barely stays at its site, how far it settles depends on the search. ", "lab_check": "We found no measured thermodynamic level or formation energy of this defect in an amorphous film, so those and their trends with composition are unchecked. In crystalline ZnO, each method makes the vacancy deep, with no stable +1 charge, as is observed. Its filled level's depth there was 32% (1.0 eV) less than its absorption peak's energy in HSE06, which misses our bar of 0.8 eV, and 9 to 11% less in DD-PBE0 and HISS. With no bar set, 53 neutral vacancies' filled levels in amorphous InGaZnO₄ were compared with the mean optical depths of states in two sorts of transistor, which were put down to vacancies only by comparison with DFT. On average HSE06's were 17 and 31% too shallow, DD-PBE0's 36 and 13% too deep, and HISS's within 15%. HSE06's gap of amorphous InGaZnO₄ is 21% under measured ones, and DD-PBE0's and HISS's are 8 to 9% over.", "cell": {"atoms": "In24 Zn48 O84", "side_Å": 12.48, "film's_density_g/cm³": 6.17}, "site": "cell 4, site 88 (In2Zn), an O that was chosen at random, apart from its cell's others", "that_O_in_the_perfect_film": {"its_metals_(and_how_many_O_each_has)": "Zn at 1.88 Å (4 O), In at 2.10 Å (5 O), In at 2.13 Å (5 O)", "Bader_charge_e": -1.28, "electron's_potential_energy_over_the_mean_at_O_eV": -0.08, "atoms_within_3.5_Å_xyz": "O 0.00 0.00 0.00; Zn 0.29 1.63 -0.90; In 1.43 -0.90 1.25; In -0.30 -1.63 -1.34; Zn -2.51 -0.22 0.73; O -2.11 -1.85 -0.32; O 0.28 -2.65 1.08; O 1.35 0.49 2.77; O -0.90 1.86 -2.45; Zn 1.27 2.25 1.92; O 1.63 -1.53 -2.37; O 0.38 3.22 0.39; Zn -1.59 -2.46 1.50; O 3.23 -0.74 0.19; O -2.99 1.52 0.23; Zn -0.63 0.34 3.30; O -2.07 -0.77 2.58; O 1.91 1.96 -2.03"}, "cell's_gap_eV": {"r²SCAN": 0.91, "HSE06": 2.02, "DD-PBE0": 2.7, "HISS": 2.91, "HSE06, relaxed": 2.09}, "calculated_static_permittivity_in_the_correction": 14.1, "charges": [{"charge": "+2", "starting_structures": "28, of which 12 went to another place or bonding", "has_settled_at_another_O_site": {"its_metals_(and_how_many_O_each_has)": "Zn at 2.03 Å (5 O), In at 2.14 Å (6 O), Zn at 2.15 Å (4 O), In at 2.19 Å (5 O)", "Bader_charge_e": -1.29, "electron's_potential_energy_over_the_mean_at_O_eV": 0.47}, "from_the_chosen_site_Å": 3.26, "film's_change": {"furthest_move": "O by 3.05 Å", "move_over_0.5_Å": "1 O and 1 Zn", "bonds_broken": "1 In–O and 2 Zn–O", "bonds_made": "1 In–O and 1 Zn–O"}, "atoms_within_3.5_Å_xyz": "Zn 0.50 -2.15 -0.24; O -1.39 -1.76 0.25; In -2.26 -0.12 1.16; In 2.50 0.21 0.48; O 1.95 0.62 -1.59; Zn 0.34 0.04 -2.66; O 2.10 -1.77 0.84; O -0.35 1.92 -2.18; O 1.60 0.77 2.42; O -1.49 1.46 2.19; Zn -2.36 -1.38 -1.47; O -3.00 0.32 -0.77; O 0.98 -2.22 -2.07; Zn -2.16 1.93 -1.46; In 1.56 2.72 -1.22; O -1.28 -0.94 -3.02; O 0.32 3.44 0.31", "formation_energy_eV": {"r²SCAN": 1.9, "HSE06": 2.01, "DD-PBE0": 2.62, "HISS": 2.96, "HSE06, relaxed": 2.05}, "of_which_the_images'_correction_in_r²SCAN_eV": 0.44, "formation_energy_at_the_chosen_site,_before_it_settles_eV": {"r²SCAN": 3.83, "HSE06": 4.14, "DD-PBE0": 4.75, "HISS": 5.2, "HSE06, relaxed": 4.2}}, {"charge": "+1", "starting_structures": "3", "trapped_electrons": {"of_the_highest_filled_level": "Zn with 3 O has 17% (and gains 0.28 e), In with 4 O has 12% (and gains 0.29 e), In with 5 O has 6% (and gains 0.20 e)", "closest_of_those_metals": "In–In at 3.19 Å, against 3.20 in the perfect film"}, "film's_change": {"furthest_move": "O by 0.32 Å"}, "trapped_electrons'_Kohn–Sham_level_eV": {"r²SCAN": -0.69, "HSE06": -1.3, "DD-PBE0": -1.95, "HISS": -1.91, "HSE06, relaxed": -1.23}, "formation_energy_eV": {"r²SCAN": 3.69, "HSE06": 3.78, "DD-PBE0": 4.1, "HISS": 4.59, "HSE06, relaxed": 3.79}, "of_which_the_images'_correction_in_r²SCAN_eV": 0.11}, {"charge": "0", "starting_structures": "34", "trapped_electrons": {"of_the_highest_filled_level": "In with 3 O has 10% (and gains 0.63 e), Zn with 3 O has 10% (and gains 0.38 e)", "closest_of_those_metals": "In–Zn at 2.74 Å, against 3.51 in the perfect film"}, "film's_change": {"furthest_move": "In by 0.56 Å", "move_over_0.5_Å": "1 In", "bonds_broken": "1 In–O"}, "atoms_within_3.5_Å_xyz": "In 1.22 -0.60 0.83; Zn 0.32 1.36 -0.86; In -0.30 -1.55 -1.43; O -2.03 -1.64 -0.28; O 0.33 -2.49 1.22; Zn -2.74 -0.19 0.89; O 1.33 0.42 2.65; O -0.89 1.71 -2.37; O 0.35 3.03 0.34; Zn 1.28 2.25 1.93; Zn -1.56 -2.41 1.52; O 1.63 -1.54 -2.39; O 3.22 -0.75 0.18; O 1.88 1.90 -2.03; Zn -0.60 0.32 3.29; O -3.01 1.54 0.26; O -2.10 -0.75 2.64", "trapped_electrons'_Kohn–Sham_level_eV": {"r²SCAN": -0.76, "HSE06": -1.49, "DD-PBE0": -2.15, "HISS": -2.12, "HSE06, relaxed": -1.51}, "formation_energy_eV": {"r²SCAN": 3.16, "HSE06": 2.94, "DD-PBE0": 2.95, "HISS": 3.33, "HSE06, relaxed": 2.96}}], "level_(+2/0)_from_the_conduction_edge_eV": {"r²SCAN": 0.63, "HSE06": 0.47, "DD-PBE0": 0.17, "HISS": 0.19, "HSE06, relaxed": 0.46}, "stable_charge_at_the_conduction_edge,_before_any_hop": {"r²SCAN": "+2", "HSE06": "+2", "DD-PBE0": "+2", "HISS": "+2", "HSE06, relaxed": "+2"}, "those_methods_agree_on_it": true, "levels_with_every_charge_at_the_chosen_site_eV": {"(+2/0)": {"r²SCAN": -0.33, "HSE06": -0.6, "DD-PBE0": -0.9, "HISS": -0.94, "HSE06, relaxed": -0.62}, "(+2/+1)": {"r²SCAN": -0.14, "HSE06": -0.36, "DD-PBE0": -0.65, "HISS": -0.62, "HSE06, relaxed": -0.41}, "(+1/0)": {"r²SCAN": -0.53, "HSE06": -0.84, "DD-PBE0": -1.14, "HISS": -1.25, "HSE06, relaxed": -0.83}}, "correlation_energy_U_there,_the_second_electron's_level_less_the_first's_eV": {"r²SCAN": -0.39, "HSE06": -0.48, "DD-PBE0": -0.49, "HISS": -0.64, "HSE06, relaxed": -0.42}, "notes": ["At charge +2, a plain relaxation, as the O left it, took the vacancy to another site, and lower than its form at the chosen site settled, so it settled from there instead.", "At charge +1, the program warns of unconfirmed_state in HSE06, DD-PBE0 and HISS."], "note_on_the_runs": "A run of rough relaxations has up to four, with the time of all and the steps of the longest.", "run_times": ["rough r²SCAN relaxations of a search, in our DFT code, 28 runs (155 to 156 atoms): 55 to 1,793 s each on 4 vCPUs (AMD EPYC, Intel Xeon).", "relaxations with a learned potential, and not DFT, 2 runs (155 atoms): 6 to 7 s each on one shared H100.", "r²SCAN relaxation and single point, in our DFT code, 4 runs (155 atoms): 163 to 1,010 s each on 8 vCPUs (AMD EPYC, Intel Xeon).", "single points in HSE06, DD-PBE0, HISS, with the search for lower states, in our DFT code, 4 runs (155 atoms): 37 to 159 s each on one H100.", "HSE06 relaxation and single point, in our DFT code, 4 runs (155 atoms): 25 to 64 s each on one H100.", "the molecule O₂ in each method, in our DFT code (2 atoms): 65 s on one H200.", "r²SCAN force constants by finite differences, in our DFT code (156 atoms): 176 s on 8 vCPUs (AMD EPYC).", "rough r²SCAN relaxations of a search, in our DFT code (156 atoms): 7 s on one H200.", "r²SCAN relaxation and single point, in our DFT code (156 atoms): 18 s on one H200.", "single points in HSE06, DD-PBE0, HISS, with the search for lower states, in our DFT code (156 atoms): 35 s on one H200.", "HSE06 relaxation and single point, in our DFT code (156 atoms): 27 s on one H200.", "single points in r²SCAN, HSE06, DD-PBE0, HISS, with the search for lower states, in our DFT code (156 atoms): 111 s on one H200.", "single points in HSE06, with the search for lower states, in our DFT code (156 atoms): 34 s on one H200."]}